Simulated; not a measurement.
{"formula": "Pu4ZrO10", "space_group": "R-3m", "property": "relaxed structure and formation energy", "method": {"name": "r²SCAN+U (U = 1 eV on Pu)", "program": "dft", "known_error": "On 18 oxides and halides of Np and Pu in our tests, each left out of the fit of its elements' energies, it missed measured formation enthalpies by 0.04 eV per atom on average, but, partly against estimated enthalpies, it put some halides 0.05 to 0.27 too low."}, "notes": ["A learned potential took the relaxation's first steps, and DFT finished it. No distortion of lower symmetry was looked for, except any that an order of spins or orbitals brings, so the crystal may be unstable against one.", "The values with spin–orbit coupling rest on a further run, with no atom moved and the spins started along c. All the others leave it out.", "The hull is built from a list of measured and predicted phases of these elements, in the same method. Most of those were relaxed by a learned potential and then loosely by DFT, which in a few left the potential's cell as it was.", "The energies of the metals with a U, and of O₂, F₂ and Cl₂, each have a shift that is fitted to measured formation enthalpies.", "The density takes Pu's mass number as 244.", "A label such as Pu1 counts that element's sites, in the structure's order.", "The formation energy is relative to Pu's fitted energy, ω-Zr (not its usual form) and O₂'s fitted energy.", "The moments on plutonium are the spins alone, without the orbital moment, which opposes the spin and is usually as large or larger. The real moments on plutonium, and their order, may be quite different, or they may vanish.", "Plutonium has no stable isotope, so this crystal is radioactive.", "The formation energy isn't corrected for spin–orbit coupling.", "In our tests on NpO₂ and PuO₂, the gap in r²SCAN+U was 0.9 to 1.4 eV too narrow (against the measured gaps in McCleskey et al., J. Appl. Phys. 113, 013515, 2013).", "r²SCAN+U can choose the wrong magnetic order, or give one to a crystal that really has none."], "caution": "Some of these results are doubtful; see the notes after them.", "structure": {"cell": {"a": 3.791, "c": 46.175}, "sites": [["Pu", "6c", 0, 0, 0.2011], ["Pu", "6c", 0, 0, 0.3973], ["Zr", "3a", 0, 0, 0], ["O", "6c", 0, 0, 0.0465], ["O", "6c", 0, 0, 0.1489], ["O", "6c", 0, 0, 0.2524], ["O", "6c", 0, 0, 0.3475], ["O", "6c", 0, 0, 0.4487]], "relaxed_in": "r²SCAN+U (U = 1 eV on Pu)", "before_relaxation": {"source": "a calculated one from the Alexandria database", "space_group": "R-3m", "cell": {"a": 3.772, "c": 46.331}, "sites": [["Pu", "6c", 0, 0, 0.2006], ["Pu", "6c", 0, 0, 0.3983], ["Zr", "3a", 0, 0, 0], ["O", "6c", 0, 0, 0.0474], ["O", "6c", 0, 0, 0.1498], ["O", "6c", 0, 0, 0.2515], ["O", "6c", 0, 0, 0.3479], ["O", "6c", 0, 0, 0.449]]}}, "values": {"formation_energy_eV_per_atom": -3.629, "energy_above_hull_meV_per_atom": 29, "band_gap_eV": 1.15, "gap_is_direct": false, "least_direct_gap_eV": 1.67, "density_g_per_cm3": 10.64, "volume_Å3_per_atom": 12.77, "magnetic_order": "antiferromagnetic", "kind_of_order_is_decided_in_this_method": true, "net_moment_μB_per_formula_unit": 0.0, "band_gap_with_spin_orbit_eV": 1.15, "dimensions_of_bonding": 3, "is_polar": false, "nearest_neighbours_Å": {"Zr–O": 2.15, "Pu–O": 2.3}, "neighbours": {"Pu1 and Pu2": "8 O at 2.30 to 2.41 Å [PuO₈ cube]", "Zr": "8 O (2 at 2.15 and 6 at 2.28 Å) [ZrO₈ cube]", "O1": "1 Zr at 2.15 Å and 3 Pu at 2.33 Å", "O2, O3 and O5": "4 Pu at 2.32 to 2.41 Å", "O4": "3 Zr at 2.28 Å and 1 Pu at 2.30 Å"}, "shortest_distances_of_other_pairs_Å": {"Pu–Zr": 3.68, "Pu–Pu": 3.79, "Zr–Zr": 3.79}, "lowest_mixture_of_other_formulas": [{"formula": "PuO2", "space_group": "Fm-3m", "share_of_atoms": 0.8, "formation_energy_eV_per_atom": -3.613, "structure_is_from": "the Materials Project"}, {"formula": "ZrO2", "space_group": "P2_1/c", "share_of_atoms": 0.2, "formation_energy_eV_per_atom": -3.841, "structure_is_from": "the Materials Project"}], "energy_above_that_mixture_meV_per_atom": 29}, "notes_on_the_results": {"notes": ["Through its 8 O, Pu1 shares edges with 12 Pu. Through its 8 O, Pu2 shares edges with 9 Pu and 3 Zr. Through its 8 O, Zr shares edges with 6 Pu and 6 Zr.", "Another structure of this formula, one built by analogy with a form of U₄ZrO₁₀, in space group C2/m, lies 2 meV per atom above the crystal, which counts as a tie, and has nearly the same volume.", "In rougher runs, whose k-points may differ, another magnetic order lies only 2.6 meV per Pu above the one that is given, and has a gap in r²SCAN+U that is about 0.4 eV wider.", "An order of the f orbitals shifts atoms by up to 0.06 Å, which is averaged out in the structure that is given. Before that averaging, Pu2 has 8 O at 2.30 to 2.37 Å.", "Occupations of the f shells' natural orbitals, out of 1 for each spin, with U = 1 eV on Pu: Pu1, majority 0.99 × 4, 0.20, 0.11 × 2 and minority 0.15, 0.07, 0.06, 0.05, 0.04 × 3; Pu2, majority 0.99 × 4, 0.20, 0.10 × 2 and minority 0.15, 0.07 × 2, 0.05, 0.04 × 3. These 5f orbitals are found without spin–orbit coupling, which would mix them, so the real states are combinations of them.", "The electrons with a U may settle in several states, and this is the lowest that a search found in this cell. The orbitals with a U have less symmetry than the starting structure, and the atoms were free to follow.", "The band gap is indirect, from Γ to the zone-boundary point k = (0, 0.5, 1). The least direct gap lies at the zone-boundary point k = (0, 0.5, 1). Here k is in the reciprocal axes of the conventional cell."]}, "run_times": {"relaxation_and_ground_state": ["The learned potential PET-OMat, first guess at the structure, which DFT may not use (15 atoms): 11 s on 4 vCPUs (AMD EPYC).", "r²SCAN+U single point, 19 runs (15 atoms, spin-polarised): from 28 s to 22 min (both of those: 64 k-points) on 4 vCPUs, summing to 83 min.", "r²SCAN+U single point, 13 runs (30 atoms, spin-polarised, light settings): from 69 s to 2.5 min (both of those: 36 k-points) on 16 vCPUs (Intel Xeon), summing to 20 min.", "r²SCAN+U search for the lowest filling of the orbitals, 3 runs (15 atoms, 16 k-points, spin-polarised, light settings): 24 s to 2.6 min each on 4 vCPUs, summing to 4.2 min.", "r²SCAN+U relaxation, 6 runs (15 atoms, spin-polarised): from 4.4 min (120 k-points, 4 steps) to 15 min (200 k-points, 5 steps) on 16 vCPUs (Intel Xeon), summing to 49 min.", "r²SCAN+U single point with band energies, 2 runs (15 atoms, 200 k-points, spin-polarised): 5.0 min (bands at 59 k-points) and 7.0 min (bands at 178 k-points) on 16 vCPUs (Intel Xeon).", "r²SCAN+U single point with band energies (15 atoms, 36 k-points, bands at 10 k-points, spin-polarised): 4.5 min on 4 vCPUs (Intel Xeon).", "r²SCAN+U+SOC single point with band energies (15 atoms, 36 k-points, bands at 10 k-points): 4.2 min on 16 vCPUs (Intel Xeon).", "Together these used 29 vCPU-hours."]}}